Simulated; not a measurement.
{"material": "ErSi on InAs(001)", "family": "semiconductors under one contact", "design": {"semiconductor": "InAs", "face": "(001)", "contact": "ErSi"}, "name": "ErSi on InAs(001)", "semiconductor": "InAs", "semiconductor_face": "(001)", "contact": "ErSi", "contact_structure": "CrB type", "contact_space_group": "Cmcm", "spin": "none, so any magnetic order is left out", "terminating_element": null, "segregated_element": null, "method": "Periodic cells of alternating semiconductor and contact, each with two interfaces and its own orientation of the contact, which takes the strain. The learned potential PET-MAD chose each cell's endings and arrangement. Our DFT code then relaxed all but the semiconductor's middle in r²SCAN (PAW, 480 eV). A barrier joins r²SCAN's Fermi level to the bulk's HSE06 band edges through the electrostatic potential in that middle, with spin–orbit coupling in the valence edge. It and the interface energy are means of the cell's two interfaces. The interface energy is against the bulk semiconductor and the strained contact, whose strain energy is the learned potential's, at the chemical potentials given, which are in the middle of any range that is left free, and against the pure element for any added atoms. That with no reservoir has each cell at the potentials that favour it least, of those that the two crystals allow. A relaxation has settled once its forces are under 0.12 eV/Å and the next step promises under 0.03 eV, or once they are under 0.35 eV/Å and two steps have gained under 0.03 eV.", "check_against_measurements": {"summary": "The calculated electron barriers were compared with 84 published values, for cleanly laid metals and a few silicides on 16 semiconductors, and their difference between two semiconductors under one contact was 0.42 eV off (root mean square), or 0.38 eV without two partly finished cases. Diamond, SiC, GaN and ZnO were then set aside, as their barriers had been 0.6 to 1.2 eV off in separate checks of changing the contact, and on the other eleven it was 0.30 eV off, against 0.58 eV for predicting none, with barriers that were 0.16 eV too low on average, and nearly 0.4 eV on ZnS, ZnTe and CdTe. The difference between two contacts on one III–V crystal was worse than predicting none, and so was that between two nitrides or other such compounds on Si or Ge. On Ge, counting a later comparison, six of the seven contacts that were calculated under 0.35 eV measure 0.49 to 0.60. The ordered alloys, InAs, GaSb, AlSb, AlP, BP, BAs, BeTe, CdSe, the polar faces of CdS, compound contacts on any of these but Si and Ge, hole barriers, interface energies and the effect of changing the face are unchecked.", "properties": {"electron barrier": {"bar": "missed, with an error in a change of 0.42 eV, against a bar of 0.40 and 1.50 for predicting no change, once two partly finished cases are counted", "least_change_taken_as_resolved": "0.45 eV"}}, "failed": {"a barrier's change between two contacts on one III–V crystal": "an error in a change of 0.22 eV, against a bar of 0.40 and 0.17 for predicting no change", "a barrier's change between two nitrides or other such compounds on Si or Ge": "an error in a change of 0.36 eV, against a bar of 0.40 and 0.26 for predicting no change"}}, "known_limit": "Where our DFT code holds a lanthanide's 4f shell in the core, it uses pslibrary's PAW files with an added f projector. That projector was set by agreement with VASP, so a repeat in VASP isn't wholly independent.", "notes": ["arsenic's chemical potential is against its layers as r²SCAN relaxed them, which lie much further apart than in grey arsenic", "the 4f electrons of Er are held in the core, as for a trivalent atom", "every interface is clean and at 0 K; the search lets the outer 3 to 4 Å of each crystal mix, which for a reactive metal can take up most or all of the contact, as that may be only 11 Å thick", "the search is short and can miss the lowest arrangement, and the barriers have no image lowering or band bending", "the k-mesh is shifted to leave out the zone's centre, so states at a band's very edge aren't sampled; a negative barrier means that the Fermi level lies in the band, and its size is rough", "VASP supplied the band edges' small steps from the k-mesh to the true extrema, and the spin–orbit shift", "the learned potential was given Y in place of Er"], "caution": "Some of these results are doubtful; see the notes after them.", "electron_barrier_eV": -0.63, "hole_barrier_eV": 0.88, "hse06_band_gap_eV": 0.25, "interface_energy_J_per_m2": -0.32, "interface_energy_with_no_reservoir_J_per_m2": 0.72, "values_are": "means over the cells", "cells_without_a_result": 0, "barrier_standard_error_eV": 0.08, "barrier_standard_error_is": "from the 0.14 eV by which such a contact's cells usually scatter", "chemical_potentials_against_the_elements_eV": {"In": -0.39, "As": -0.39, "Er": -0.9, "Si": -0.9}, "cells": [{"contact_face": "(010)", "contact_strains_percent": [5.9, -5.7], "area_angstrom2": 111.9, "formula": "As55Er43In48Si28", "electron_barrier_eV": -0.62, "hole_barrier_eV": 0.87, "interface_energy_J_per_m2": -0.62, "k_mesh": [4, 2, 1], "largest_force_eV_per_angstrom": 0.041, "relaxation_settled": true, "thickest_mixed_layer_angstrom": 3.4, "contact_atoms": 71, "contact_atoms_over_3.6_angstrom_from_the_semiconductors": 39, "structure_from_the_learned_potential": {"lattice_angstrom": [[-8.638, 0.0, 0.0], [-4.319, -12.957, 0.0], [-2.846, -2.772, 40.002]], "species": ["Si", "Si", "Si", "Si", "Si", "Si", "Si", "Er", "Er", "Er", "Er", "Er", "Er", "Er", "In", "As", "In", "As", "As", "As", "As", "As", "Er", "Er", "Er", "In", "Er", "Er", "Er", "As", "In", "Er", "Er", "As", "As", "In", "As", "As", "As", "In", "In", "In", "In", "In", "In", "In", "As", "As", "As", "As", "As", "As", "In", "In", "In", "In", "In", "In", "As", "As", "As", "As", "As", "As", "In", "In", "In", "In", "In", "In", "As", "As", "As", "As", "As", "As", "In", "In", "In", "In", "In", "In", "As", "As", "As", "As", "As", "As", "In", "In", "In", "In", "In", "In", "As", "As", "As", "As", "As", "As", "In", "In", "In", "In", "In", "In", "As", "As", "As", "As", "As", "As", "In", "In", "In", "In", "In", "Er", "In", "Er", "As", "As", "As", "As", "As", "As", "As", "Er", "Er", "Er", "Er", "Er", "Er", "Er", "Er", "Er", "Er", "Er", "Er", "Si", "Si", "Si", "Si", "Si", "Si", "Si", "Si", "Si", "Si", "Si", "Si", "Si", "Si", "Er", "Er", "Er", "Er", "Er", "Er", "Er", "Er", "Er", "Er", "Er", "Er", "Er", "Er", "Si", "Si", "Si", "Si", "Si", "Si", "Si"], "cartesian_positions_angstrom": [[-5.534, -5.038, -17.309], [-9.231, -12.491, -17.215], [-8.595, -6.92, -17.244], [-2.402, -3.192, -17.258], [-7.984, -1.378, -17.237], [-6.128, -10.63, -17.181], [-3.007, -8.717, -17.15], [-5.8, -7.804, -16.424], [-2.84, -5.913, -16.368], [-5.225, -2.32, -16.342], [-11.936, -11.526, -16.296], [-2.161, -0.437, -16.296], [-8.286, -4.192, -16.325], [-8.871, -9.734, -16.249], [-5.753, -10.205, -14.381], [-4.599, -12.86, -14.165], [-7.999, -7.411, -14.134], [-10.087, -5.307, -14.028], [-3.717, -1.497, -13.982], [-6.934, -3.127, -13.981], [-5.154, -6.568, -13.918], [-10.321, -10.604, -13.84], [-1.154, -2.488, -13.448], [-6.25, -0.438, -13.292], [-2.719, -7.982, -13.169], [-7.822, -11.754, -13.123], [-4.455, -4.122, -12.615], [-4.833, -11.845, -11.556], [-9.105, -5.419, -11.4], [-8.463, -8.168, -11.388], [-7.59, -2.554, -11.214], [-5.723, -7.32, -11.188], [-9.841, -10.566, -10.917], [-3.142, -6.072, -10.921], [-3.806, -9.4, -10.789], [-2.225, -2.991, -10.368], [-6.65, -0.187, -10.229], [-6.466, -4.685, -10.136], [-2.278, -0.258, -9.949], [-10.904, -7.718, -9.017], [-4.232, -4.314, -8.618], [-8.086, -8.591, -8.491], [-8.859, -4.283, -8.416], [-4.4, -0.099, -8.359], [-0.179, -0.094, -8.326], [-5.157, -8.791, -8.303], [-8.606, -6.469, -6.913], [-8.607, -2.208, -6.834], [-4.274, -6.513, -7.015], [-4.369, -2.252, -6.886], [-8.675, -10.785, -6.992], [-4.335, -10.845, -6.896], [-6.478, -10.797, -5.344], [-6.478, -6.478, -5.344], [-10.797, -10.797, -5.344], [-2.16, -6.478, -5.344], [-2.16, -2.16, -5.344], [-6.478, -2.16, -5.344], [-6.478, -8.638, -3.818], [-6.478, -4.319, -3.818], [-10.797, -8.638, -3.818], [-2.16, -4.319, -3.818], [-2.16, 0.0, -3.818], [-6.478, 0.0, -3.818], [0.0, 0.0, -2.29], [-4.319, -8.638, -2.29], [-4.319, 0.0, -2.29], [-8.638, -8.638, -2.29], [-8.638, -4.319, -2.29], [-4.319, -4.319, -2.29], [-4.319, -10.797, -0.764], [-4.319, -6.478, -0.764], [-8.638, -10.797, -0.764], [-8.638, -6.478, -0.764], [-8.638, -2.16, -0.764], [-4.319, -2.16, -0.764], [-6.478, -2.16, 0.764], [-10.797, -10.797, 0.764], [-2.16, -2.16, 0.764], [-6.478, -10.797, 0.764], [-6.478, -6.478, 0.764], [-10.797, -6.478, 0.764], [-6.478, 0.0, 2.29], [-10.797, -8.638, 2.29], [-2.16, 0.0, 2.29], [-6.478, -8.638, 2.29], [-6.478, -4.319, 2.29], [-2.16, -4.319, 2.29], [-4.319, -4.319, 3.818], [-4.319, 0.0, 3.818], [-8.638, -4.319, 3.818], [0.0, 0.0, 3.818], [-4.319, -8.638, 3.818], [-8.638, -8.638, 3.818], [-4.319, -2.16, 5.344], [-8.638, -10.797, 5.344], [-8.638, -2.16, 5.344], [-4.319, -10.797, 5.344], [-4.319, -6.478, 5.344], [-8.638, -6.478, 5.344], [-2.179, -6.42, 6.823], [-2.176, -2.209, 6.88], [-6.468, -6.439, 6.914], [-6.459, -2.289, 6.787], [-10.792, -10.654, 6.788], [-6.476, -10.75, 6.922], [-6.3, -8.594, 8.561], [-2.276, -4.351, 8.431], [-10.698, -8.542, 8.432], [-6.491, -4.272, 8.578], [-10.826, -12.953, 8.212], [-2.345, -0.077, 8.548], [-8.869, -12.038, 9.808], [-8.842, -5.062, 9.878], [-8.535, -9.133, 9.83], [-4.369, -12.436, 9.799], [-4.062, -9.632, 9.759], [-6.626, -1.961, 10.27], [-4.154, -3.959, 10.322], [-2.436, -1.186, 11.436], [-5.195, -0.492, 12.246], [-8.45, -2.482, 12.465], [-8.285, -7.916, 12.349], [-4.913, -5.89, 12.343], [-1.942, -3.891, 12.391], [-6.234, -11.59, 12.563], [-11.575, -9.64, 12.404], [-10.955, -6.88, 12.732], [-7.636, -5.22, 12.726], [-8.869, -10.636, 12.804], [-5.604, -8.742, 12.808], [-12.158, -12.445, 12.836], [-4.642, -0.464, 15.153], [-7.715, -2.287, 15.256], [-2.179, -4.06, 15.205], [-5.209, -5.944, 15.223], [-8.335, -7.852, 15.236], [-5.947, -11.551, 15.33], [-11.482, -9.673, 15.26], [-8.009, -5.06, 15.847], [-11.776, -12.469, 15.872], [-11.101, -6.882, 15.824], [-8.708, -10.626, 15.884], [-5.586, -8.744, 15.869], [-1.885, -1.353, 16.065], [-4.944, -3.18, 16.033], [-7.134, -9.681, 17.494], [-10.219, -11.543, 17.512], [-8.947, -0.417, 17.581], [-6.512, -4.14, 17.534], [-3.42, -2.275, 17.628], [-9.574, -5.979, 17.466], [-4.027, -7.819, 17.47], [-7.447, -12.453, 18.262], [-6.191, -1.354, 18.244], [-9.27, -3.209, 18.227], [-6.808, -6.912, 18.199], [-3.717, -5.062, 18.212], [-9.903, -8.758, 18.198], [-4.352, -10.593, 18.243], [-7.124, -9.677, 20.537], [-10.215, -11.548, 20.577], [-8.967, -0.43, 20.607], [-6.506, -4.126, 20.569], [-3.416, -2.274, 20.619], [-9.597, -5.986, 20.53], [-4.045, -7.831, 20.545], [-7.413, -12.447, 21.278], [-6.202, -1.362, 21.235], [-9.282, -3.216, 21.198], [-6.814, -6.895, 21.168], [-3.721, -5.057, 21.166], [-9.917, -8.767, 21.162], [-4.365, -10.608, 21.212]]}, "structure_relaxed_in_r2scan": {"lattice_angstrom": [[-8.638, 0.0, 0.0], [-4.319, -12.957, 0.0], [-2.872, -2.75, 39.728]], "species": ["Si", "Si", "Si", "Si", "Si", "Si", "Si", "Er", "Er", "Er", "Er", "Er", "Er", "Er", "In", "As", "In", "As", "As", "As", "As", "As", "Er", "Er", "Er", "In", "Er", "Er", "Er", "As", "In", "Er", "Er", "As", "As", "In", "As", "As", "As", "In", "In", "In", "In", "In", "In", "In", "As", "As", "As", "As", "As", "As", "In", "In", "In", "In", "In", "In", "As", "As", "As", "As", "As", "As", "In", "In", "In", "In", "In", "In", "As", "As", "As", "As", "As", "As", "In", "In", "In", "In", "In", "In", "As", "As", "As", "As", "As", "As", "In", "In", "In", "In", "In", "In", "As", "As", "As", "As", "As", "As", "In", "In", "In", "In", "In", "In", "As", "As", "As", "As", "As", "As", "In", "In", "In", "In", "In", "Er", "In", "Er", "As", "As", "As", "As", "As", "As", "As", "Er", "Er", "Er", "Er", "Er", "Er", "Er", "Er", "Er", "Er", "Er", "Er", "Si", "Si", "Si", "Si", "Si", "Si", "Si", "Si", "Si", "Si", "Si", "Si", "Si", "Si", "Er", "Er", "Er", "Er", "Er", "Er", "Er", "Er", "Er", "Er", "Er", "Er", "Er", "Er", "Si", "Si", "Si", "Si", "Si", "Si", "Si"], "cartesian_positions_angstrom": [[-5.527, -5.052, -17.164], [-9.242, -12.514, -17.074], [-8.582, -6.94, -17.131], [-2.383, -3.198, -17.116], [-7.975, -1.404, -17.116], [-6.123, -10.642, -17.099], [-2.986, -8.726, -17.033], [-5.782, -7.824, -16.363], [-2.822, -5.924, -16.298], [-5.206, -2.339, -16.265], [-11.938, -11.526, -16.23], [-2.159, -0.436, -16.208], [-8.252, -4.218, -16.239], [-8.867, -9.762, -16.198], [-5.71, -10.272, -14.321], [-4.512, -12.927, -14.13], [-7.921, -7.511, -14.109], [-10.069, -5.335, -13.991], [-3.69, -1.499, -13.925], [-6.887, -3.104, -13.938], [-5.091, -6.588, -13.886], [-10.271, -10.585, -13.804], [-1.136, -2.536, -13.435], [-6.182, -0.421, -13.263], [-2.686, -7.98, -13.135], [-7.81, -11.728, -12.968], [-4.481, -4.102, -12.582], [-4.86, -11.954, -11.557], [-9.089, -5.462, -11.41], [-8.403, -8.194, -11.41], [-7.657, -2.513, -11.211], [-5.66, -7.275, -11.207], [-9.903, -10.54, -10.916], [-3.088, -6.102, -10.94], [-3.902, -9.475, -10.885], [-2.283, -3.036, -10.405], [-6.594, -0.181, -10.234], [-6.485, -4.688, -10.196], [-2.247, -0.299, -9.914], [-10.93, -7.854, -9.108], [-4.232, -4.259, -8.655], [-8.096, -8.551, -8.477], [-8.92, -4.289, -8.473], [-4.38, -0.077, -8.375], [-0.112, -0.088, -8.343], [-5.178, -8.776, -8.31], [-8.616, -6.433, -6.884], [-8.61, -2.221, -6.839], [-4.298, -6.467, -6.987], [-4.374, -2.216, -6.853], [-8.654, -10.77, -6.959], [-4.326, -10.837, -6.883], [-6.478, -10.797, -5.344], [-6.478, -6.478, -5.344], [-10.797, -10.797, -5.344], [-2.16, -6.478, -5.344], [-2.16, -2.16, -5.344], [-6.478, -2.16, -5.344], [-6.478, -8.638, -3.818], [-6.478, -4.319, -3.818], [-10.797, -8.638, -3.818], [-2.16, -4.319, -3.818], [-2.16, 0.0, -3.818], [-6.478, 0.0, -3.818], [0.0, 0.0, -2.29], [-4.319, -8.638, -2.29], [-4.319, 0.0, -2.29], [-8.638, -8.638, -2.29], [-8.638, -4.319, -2.29], [-4.319, -4.319, -2.29], [-4.319, -10.797, -0.764], [-4.319, -6.478, -0.764], [-8.638, -10.797, -0.764], [-8.638, -6.478, -0.764], [-8.638, -2.16, -0.764], [-4.319, -2.16, -0.764], [-6.478, -2.16, 0.764], [-10.797, -10.797, 0.764], [-2.16, -2.16, 0.764], [-6.478, -10.797, 0.764], [-6.478, -6.478, 0.764], [-10.797, -6.478, 0.764], [-6.478, 0.0, 2.29], [-10.797, -8.638, 2.29], [-2.16, 0.0, 2.29], [-6.478, -8.638, 2.29], [-6.478, -4.319, 2.29], [-2.16, -4.319, 2.29], [-4.319, -4.319, 3.818], [-4.319, 0.0, 3.818], [-8.638, -4.319, 3.818], [0.0, 0.0, 3.818], [-4.319, -8.638, 3.818], [-8.638, -8.638, 3.818], [-4.319, -2.16, 5.344], [-8.638, -10.797, 5.344], [-8.638, -2.16, 5.344], [-4.319, -10.797, 5.344], [-4.319, -6.478, 5.344], [-8.638, -6.478, 5.344], [-2.178, -6.464, 6.859], [-2.173, -2.226, 6.932], [-6.465, -6.461, 6.956], [-6.459, -2.275, 6.802], [-10.79, -10.696, 6.834], [-6.482, -10.764, 6.969], [-6.338, -8.609, 8.6], [-2.275, -4.393, 8.455], [-10.754, -8.589, 8.453], [-6.488, -4.25, 8.55], [-10.751, -12.984, 8.251], [-2.313, -0.084, 8.562], [-8.81, -12.064, 9.913], [-8.801, -5.028, 9.911], [-8.597, -9.123, 9.904], [-4.327, -12.525, 9.826], [-4.108, -9.715, 9.828], [-6.571, -1.986, 10.321], [-4.108, -3.887, 10.386], [-2.414, -1.166, 11.638], [-5.205, -0.501, 12.312], [-8.408, -2.45, 12.49], [-8.237, -7.872, 12.381], [-4.859, -5.855, 12.363], [-1.86, -3.89, 12.417], [-6.196, -11.51, 12.514], [-11.536, -9.604, 12.438], [-10.94, -6.9, 12.812], [-7.606, -5.21, 12.734], [-8.844, -10.61, 12.813], [-5.592, -8.702, 12.851], [-12.145, -12.37, 12.835], [-4.681, -0.456, 15.147], [-7.755, -2.273, 15.242], [-2.219, -4.061, 15.189], [-5.237, -5.952, 15.209], [-8.346, -7.843, 15.231], [-5.988, -11.543, 15.288], [-11.493, -9.665, 15.256], [-8.022, -5.054, 15.804], [-11.807, -12.463, 15.815], [-11.118, -6.879, 15.792], [-8.728, -10.622, 15.807], [-5.6, -8.746, 15.819], [-1.926, -1.344, 15.945], [-4.986, -3.177, 15.942], [-7.159, -9.682, 17.44], [-10.242, -11.533, 17.467], [-8.992, -0.411, 17.507], [-6.531, -4.129, 17.502], [-3.448, -2.265, 17.549], [-9.589, -5.975, 17.436], [-4.047, -7.816, 17.444], [-7.473, -12.451, 18.153], [-6.219, -1.351, 18.14], [-9.302, -3.195, 18.11], [-6.823, -6.908, 18.092], [-3.734, -5.046, 18.099], [-9.91, -8.753, 18.09], [-4.376, -10.588, 18.129], [-7.136, -9.662, 20.414], [-10.236, -11.548, 20.454], [-8.988, -0.42, 20.466], [-6.528, -4.124, 20.45], [-3.432, -2.272, 20.487], [-9.611, -5.971, 20.399], [-4.053, -7.818, 20.426], [-7.421, -12.441, 21.104], [-6.234, -1.366, 21.076], [-9.301, -3.207, 21.03], [-6.834, -6.886, 21.017], [-3.736, -5.052, 20.999], [-9.924, -8.758, 20.999], [-4.385, -10.596, 21.03]]}}, {"contact_face": "(021)", "contact_strains_percent": [2.4, 0.7], "area_angstrom2": 111.9, "formula": "As55Er43In48Si32", "electron_barrier_eV": -0.62, "hole_barrier_eV": 0.87, "interface_energy_J_per_m2": -0.16, "rough_electron_barriers_at_the_semiconductors_upper_and_lower_faces_from_the_field_in_its_middle_eV": [-0.72, -0.52], "k_mesh": [4, 2, 1], "largest_force_eV_per_angstrom": 0.069, "relaxation_settled": true, "thickest_mixed_layer_angstrom": 2.5, "contact_atoms": 75, "contact_atoms_over_3.6_angstrom_from_the_semiconductors": 50, "structure_from_the_learned_potential": {"lattice_angstrom": [[8.638, 0.0, 0.0], [0.0, 12.957, 0.0], [2.155, -0.654, 41.164]], "species": ["Er", "Er", "Er", "Er", "Er", "Er", "Er", "Er", "Si", "Si", "Si", "Si", "Si", "Si", "Si", "Si", "Er", "Er", "Er", "Er", "Er", "Er", "Er", "Er", "As", "As", "As", "As", "As", "As", "As", "In", "Er", "In", "In", "In", "In", "In", "As", "As", "As", "As", "As", "As", "In", "In", "In", "In", "In", "In", "As", "As", "As", "As", "As", "As", "In", "In", "In", "In", "In", "In", "As", "As", "As", "As", "As", "As", "In", "In", "In", "In", "In", "In", "As", "As", "As", "As", "As", "As", "In", "In", "In", "In", "In", "In", "As", "As", "As", "As", "As", "As", "In", "In", "In", "In", "In", "In", "As", "As", "As", "As", "As", "As", "In", "In", "In", "In", "In", "In", "As", "As", "As", "As", "As", "As", "In", "In", "In", "In", "In", "In", "Er", "Er", "As", "As", "As", "As", "As", "As", "Er", "Er", "Er", "Er", "Er", "Er", "Er", "Er", "Si", "Si", "Si", "Si", "Si", "Si", "Si", "Si", "Er", "Er", "Er", "Er", "Er", "Er", "Er", "Er", "Si", "Si", "Si", "Si", "Si", "Si", "Si", "Si", "Er", "Er", "Er", "Er", "Er", "Er", "Er", "Er", "Si", "Si", "Si", "Si", "Si", "Si", "Si", "Si"], "cartesian_positions_angstrom": [[-0.001, 1.353, -18.398], [4.344, 1.342, -18.394], [2.21, 7.863, -18.306], [6.445, 7.859, -18.307], [2.178, 4.364, -18.147], [0.009, 10.799, -18.154], [6.478, 4.35, -18.14], [4.328, 10.771, -18.146], [0.004, 5.986, -17.008], [4.33, 6.034, -16.995], [2.177, 12.431, -17.004], [6.479, 12.424, -17.004], [2.184, 1.949, -16.59], [6.478, 1.934, -16.527], [0.001, 8.408, -16.469], [4.331, 8.37, -16.251], [0.028, 3.573, -15.218], [4.32, 3.591, -15.152], [8.614, 0.162, -15.124], [2.102, 10.075, -15.046], [6.52, 10.069, -15.048], [4.372, 0.116, -15.039], [2.108, 6.548, -14.925], [6.55, 6.531, -14.922], [2.202, 1.77, -14.227], [-0.009, 8.33, -14.094], [6.472, 1.967, -14.075], [4.271, 10.881, -13.233], [4.285, 5.638, -13.102], [8.526, 11.313, -13.009], [0.183, 5.191, -12.889], [8.166, 0.938, -11.876], [1.918, 2.894, -11.737], [6.513, 6.05, -11.469], [2.168, 10.997, -11.474], [6.322, 10.651, -11.466], [2.209, 6.415, -11.425], [5.059, 2.149, -11.293], [2.112, 0.305, -10.094], [6.485, 8.395, -10.118], [2.143, 8.703, -10.106], [6.384, 12.85, -9.992], [6.52, 4.022, -9.845], [2.29, 4.521, -9.595], [4.322, 8.618, -8.525], [8.622, 8.599, -8.494], [0.002, 12.918, -8.441], [4.172, 0.003, -8.396], [0.02, 4.3, -8.29], [4.495, 4.388, -8.207], [4.322, 2.145, -6.854], [4.338, 6.586, -6.836], [4.316, 10.762, -6.948], [-0.001, 2.094, -6.87], [-0.016, 6.505, -6.874], [-0.003, 10.749, -6.938], [6.478, 10.797, -5.344], [6.478, 2.16, -5.344], [6.478, 6.478, -5.344], [2.16, 10.797, -5.344], [2.16, 2.16, -5.344], [2.16, 6.478, -5.344], [6.478, 0.0, -3.818], [6.478, 4.319, -3.818], [6.478, 8.638, -3.818], [2.16, 0.0, -3.818], [2.16, 4.319, -3.818], [2.16, 8.638, -3.818], [0.0, 8.638, -2.29], [0.0, 0.0, -2.29], [0.0, 4.319, -2.29], [4.319, 8.638, -2.29], [4.319, 0.0, -2.29], [4.319, 4.319, -2.29], [0.0, 10.797, -0.764], [0.0, 2.16, -0.764], [0.0, 6.478, -0.764], [4.319, 10.797, -0.764], [4.319, 2.16, -0.764], [4.319, 6.478, -0.764], [2.16, 6.478, 0.764], [2.16, 10.797, 0.764], [2.16, 2.16, 0.764], [6.478, 6.478, 0.764], [6.478, 10.797, 0.764], [6.478, 2.16, 0.764], [2.16, 8.638, 2.29], [2.16, 0.0, 2.29], [2.16, 4.319, 2.29], [6.478, 8.638, 2.29], [6.478, 0.0, 2.29], [6.478, 4.319, 2.29], [4.319, 4.319, 3.818], [4.319, 8.638, 3.818], [4.319, 0.0, 3.818], [0.0, 4.319, 3.818], [0.0, 8.638, 3.818], [0.0, 0.0, 3.818], [4.319, 6.478, 5.344], [4.319, 10.797, 5.344], [4.319, 2.16, 5.344], [0.0, 6.478, 5.344], [0.0, 10.797, 5.344], [0.0, 2.16, 5.344], [6.478, 2.15, 6.873], [6.478, 6.477, 6.879], [6.478, 10.678, 6.8], [2.159, 2.15, 6.873], [2.158, 6.477, 6.879], [2.159, 10.678, 6.8], [6.48, 8.625, 8.41], [2.161, 8.625, 8.41], [6.48, 12.854, 8.375], [2.161, 12.854, 8.374], [2.155, 4.362, 8.676], [6.474, 4.362, 8.676], [4.32, 9.315, 9.799], [8.639, 9.315, 9.799], [4.322, 12.182, 10.08], [0.003, 12.182, 10.08], [4.314, 5.167, 10.196], [8.633, 5.167, 10.196], [6.48, 1.806, 10.384], [2.161, 1.806, 10.384], [4.327, 7.477, 11.746], [0.008, 7.476, 11.746], [0.001, 2.959, 11.896], [4.32, 2.959, 11.897], [6.481, 11.658, 12.495], [2.162, 11.658, 12.495], [0.003, 0.488, 13.363], [4.322, 0.487, 13.363], [0.006, 9.927, 13.511], [4.325, 9.927, 13.511], [6.486, 6.979, 13.527], [2.167, 6.979, 13.526], [6.481, 3.514, 13.752], [2.162, 3.514, 13.752], [4.322, 5.2, 14.877], [0.004, 5.2, 14.877], [2.166, 11.628, 14.911], [6.485, 11.628, 14.912], [6.484, 1.105, 15.444], [2.165, 1.105, 15.444], [0.006, 7.562, 15.521], [4.324, 7.562, 15.521], [2.166, 9.231, 16.58], [6.485, 9.23, 16.579], [4.324, 2.766, 16.642], [0.006, 2.766, 16.642], [0.006, 12.2, 16.802], [4.324, 12.2, 16.803], [6.483, 5.717, 16.83], [2.164, 5.717, 16.829], [2.165, 0.918, 17.935], [6.483, 0.918, 17.936], [4.322, 7.415, 17.963], [0.006, 7.414, 17.963], [2.166, 3.312, 18.592], [6.484, 3.312, 18.59], [4.325, 9.786, 18.579], [0.007, 9.786, 18.578], [2.167, 11.452, 19.715], [6.485, 11.453, 19.713], [4.324, 4.984, 19.743], [0.007, 4.982, 19.742], [2.164, 7.935, 19.917], [6.483, 7.932, 19.907], [4.322, 1.452, 19.911], [0.006, 1.452, 19.908], [2.163, 3.14, 21.054], [6.483, 3.127, 21.05], [4.327, 9.591, 21.047], [-0.0, 9.589, 21.048], [2.163, 5.536, 21.708], [6.485, 5.509, 21.7], [4.33, 11.965, 21.677], [0.002, 11.962, 21.67]]}, "structure_relaxed_in_r2scan": {"lattice_angstrom": [[8.638, 0.0, 0.0], [0.0, 12.957, 0.0], [2.164, -0.546, 40.889]], "species": ["Er", "Er", "Er", "Er", "Er", "Er", "Er", "Er", "Si", "Si", "Si", "Si", "Si", "Si", "Si", "Si", "Er", "Er", "Er", "Er", "Er", "Er", "Er", "Er", "As", "As", "As", "As", "As", "As", "As", "In", "Er", "In", "In", "In", "In", "In", "As", "As", "As", "As", "As", "As", "In", "In", "In", "In", "In", "In", "As", "As", "As", "As", "As", "As", "In", "In", "In", "In", "In", "In", "As", "As", "As", "As", "As", "As", "In", "In", "In", "In", "In", "In", "As", "As", "As", "As", "As", "As", "In", "In", "In", "In", "In", "In", "As", "As", "As", "As", "As", "As", "In", "In", "In", "In", "In", "In", "As", "As", "As", "As", "As", "As", "In", "In", "In", "In", "In", "In", "As", "As", "As", "As", "As", "As", "In", "In", "In", "In", "In", "In", "Er", "Er", "As", "As", "As", "As", "As", "As", "Er", "Er", "Er", "Er", "Er", "Er", "Er", "Er", "Si", "Si", "Si", "Si", "Si", "Si", "Si", "Si", "Er", "Er", "Er", "Er", "Er", "Er", "Er", "Er", "Si", "Si", "Si", "Si", "Si", "Si", "Si", "Si", "Er", "Er", "Er", "Er", "Er", "Er", "Er", "Er", "Si", "Si", "Si", "Si", "Si", "Si", "Si", "Si"], "cartesian_positions_angstrom": [[-0.007, 1.313, -18.307], [4.326, 1.309, -18.298], [2.203, 7.822, -18.224], [6.432, 7.823, -18.232], [2.168, 4.379, -18.045], [-0.0, 10.802, -18.088], [6.468, 4.369, -18.034], [4.316, 10.77, -18.061], [-0.008, 5.975, -16.918], [4.321, 6.035, -16.903], [2.175, 12.41, -16.904], [6.466, 12.403, -16.902], [2.17, 1.967, -16.545], [6.471, 1.948, -16.514], [-0.009, 8.45, -16.427], [4.32, 8.404, -16.185], [0.017, 3.571, -15.194], [4.306, 3.596, -15.114], [8.607, 0.211, -15.115], [2.067, 10.085, -15.035], [6.545, 10.091, -15.035], [4.361, 0.148, -15.004], [2.066, 6.538, -14.912], [6.556, 6.548, -14.926], [2.202, 1.789, -14.171], [-0.017, 8.326, -14.034], [6.449, 1.977, -14.039], [4.271, 10.875, -13.26], [4.297, 5.651, -13.093], [8.522, 11.379, -13.016], [0.229, 5.149, -12.864], [8.131, 1.052, -11.898], [1.921, 2.856, -11.696], [6.557, 6.037, -11.526], [2.173, 11.032, -11.516], [6.336, 10.684, -11.503], [2.23, 6.409, -11.451], [5.008, 2.171, -11.356], [2.133, 0.312, -10.07], [6.49, 8.409, -10.139], [2.148, 8.722, -10.12], [6.381, 12.883, -9.999], [6.505, 4.019, -9.872], [2.272, 4.538, -9.594], [4.33, 8.613, -8.546], [8.625, 8.603, -8.518], [0.001, 12.916, -8.468], [4.194, -0.016, -8.405], [-0.006, 4.3, -8.331], [4.486, 4.378, -8.243], [4.322, 2.137, -6.846], [4.336, 6.574, -6.834], [4.316, 10.75, -6.922], [-0.003, 2.1, -6.865], [-0.014, 6.506, -6.872], [-0.003, 10.754, -6.925], [6.478, 10.797, -5.344], [6.478, 2.16, -5.344], [6.478, 6.478, -5.344], [2.16, 10.797, -5.344], [2.16, 2.16, -5.344], [2.16, 6.478, -5.344], [6.478, 0.0, -3.818], [6.478, 4.319, -3.818], [6.478, 8.638, -3.818], [2.16, 0.0, -3.818], [2.16, 4.319, -3.818], [2.16, 8.638, -3.818], [0.0, 8.638, -2.29], [0.0, 0.0, -2.29], [0.0, 4.319, -2.29], [4.319, 8.638, -2.29], [4.319, 0.0, -2.29], [4.319, 4.319, -2.29], [0.0, 10.797, -0.764], [0.0, 2.16, -0.764], [0.0, 6.478, -0.764], [4.319, 10.797, -0.764], [4.319, 2.16, -0.764], [4.319, 6.478, -0.764], [2.16, 6.478, 0.764], [2.16, 10.797, 0.764], [2.16, 2.16, 0.764], [6.478, 6.478, 0.764], [6.478, 10.797, 0.764], [6.478, 2.16, 0.764], [2.16, 8.638, 2.29], [2.16, 0.0, 2.29], [2.16, 4.319, 2.29], [6.478, 8.638, 2.29], [6.478, 0.0, 2.29], [6.478, 4.319, 2.29], [4.319, 4.319, 3.818], [4.319, 8.638, 3.818], [4.319, 0.0, 3.818], [0.0, 4.319, 3.818], [0.0, 8.638, 3.818], [0.0, 0.0, 3.818], [4.319, 6.478, 5.344], [4.319, 10.797, 5.344], [4.319, 2.16, 5.344], [0.0, 6.478, 5.344], [0.0, 10.797, 5.344], [0.0, 2.16, 5.344], [6.478, 2.162, 6.917], [6.479, 6.451, 6.911], [6.479, 10.704, 6.838], [2.16, 2.162, 6.915], [2.16, 6.45, 6.91], [2.16, 10.704, 6.838], [6.479, 8.618, 8.411], [2.16, 8.617, 8.411], [6.48, 12.876, 8.401], [2.16, 12.877, 8.401], [2.16, 4.334, 8.689], [6.48, 4.337, 8.694], [4.32, 9.289, 9.826], [8.638, 9.29, 9.826], [4.32, 12.148, 10.132], [0.002, 12.148, 10.132], [4.318, 5.079, 10.226], [8.641, 5.081, 10.228], [6.48, 1.655, 10.55], [2.161, 1.655, 10.549], [4.323, 7.406, 11.741], [0.001, 7.411, 11.743], [0.0, 2.899, 11.93], [4.322, 2.9, 11.931], [6.481, 11.636, 12.461], [2.162, 11.64, 12.462], [0.002, 0.399, 13.412], [4.322, 0.399, 13.412], [0.005, 9.884, 13.531], [4.319, 9.884, 13.528], [6.482, 6.967, 13.533], [2.162, 6.967, 13.523], [6.48, 3.485, 13.774], [2.162, 3.485, 13.775], [4.321, 5.16, 14.846], [0.004, 5.158, 14.844], [2.161, 11.563, 14.906], [6.481, 11.562, 14.904], [6.481, 1.102, 15.395], [2.163, 1.105, 15.4], [0.004, 7.55, 15.479], [4.32, 7.552, 15.477], [2.161, 9.192, 16.533], [6.482, 9.197, 16.534], [4.324, 2.759, 16.602], [0.0, 2.758, 16.6], [0.003, 12.208, 16.74], [4.322, 12.207, 16.74], [6.482, 5.747, 16.794], [2.162, 5.734, 16.785], [2.163, 0.924, 17.895], [6.481, 0.931, 17.889], [4.318, 7.414, 17.919], [0.006, 7.411, 17.92], [2.162, 3.358, 18.485], [6.48, 3.37, 18.484], [4.324, 9.812, 18.462], [0.001, 9.812, 18.462], [2.162, 11.475, 19.6], [6.481, 11.467, 19.584], [4.319, 5.012, 19.647], [0.005, 5.011, 19.65], [2.162, 8.003, 19.814], [6.481, 7.985, 19.786], [4.323, 1.529, 19.821], [0.003, 1.527, 19.816], [2.163, 3.204, 20.946], [6.481, 3.185, 20.951], [4.328, 9.64, 20.928], [-0.004, 9.64, 20.928], [2.162, 5.614, 21.528], [6.482, 5.591, 21.531], [4.331, 12.044, 21.498], [-0.005, 12.042, 21.495]]}}, {"contact_face": "(110)", "contact_strains_percent": [3.3, 1.8], "area_angstrom2": 111.9, "formula": "As55Er43In48Si30", "electron_barrier_eV": -0.64, "hole_barrier_eV": 0.89, "interface_energy_J_per_m2": -0.17, "k_mesh": [4, 2, 1], "largest_force_eV_per_angstrom": 0.026, "relaxation_settled": true, "thickest_mixed_layer_angstrom": 2.0, "contact_atoms": 73, "contact_atoms_over_3.6_angstrom_from_the_semiconductors": 50, "structure_from_the_learned_potential": {"lattice_angstrom": [[4.319, 8.638, 0.0], [-8.638, 8.638, 0.0], [3.654, 0.227, 40.906]], "species": ["Si", "Si", "Si", "Si", "Si", "Si", "Si", "Si", "Si", "Si", "Er", "Er", "Er", "Er", "Er", "Er", "Er", "Er", "Er", "Er", "As", "As", "As", "As", "As", "As", "In", "Er", "Er", "In", "In", "In", "In", "In", "As", "As", "As", "As", "As", "As", "In", "In", "In", "In", "In", "In", "As", "As", "As", "As", "As", "As", "In", "In", "In", "In", "In", "In", "As", "As", "As", "As", "As", "As", "In", "In", "In", "In", "In", "In", "As", "As", "As", "As", "As", "As", "In", "In", "In", "In", "In", "In", "As", "As", "As", "As", "As", "As", "In", "In", "In", "In", "In", "In", "As", "As", "As", "As", "As", "As", "In", "In", "In", "In", "In", "In", "As", "As", "As", "As", "As", "As", "In", "In", "In", "In", "In", "Er", "In", "As", "As", "As", "As", "As", "As", "As", "Er", "Er", "Er", "Er", "Er", "Er", "Er", "Er", "Er", "Er", "Si", "Si", "Si", "Si", "Si", "Si", "Si", "Si", "Si", "Si", "Er", "Er", "Er", "Er", "Er", "Er", "Er", "Er", "Er", "Er", "Si", "Si", "Si", "Si", "Si", "Si", "Si", "Si", "Si", "Si", "Er", "Er", "Er", "Er", "Er", "Er", "Er", "Er", "Er", "Er"], "cartesian_positions_angstrom": [[-3.212, 9.918, -17.535], [-6.675, 8.173, -17.518], [0.276, 11.657, -17.519], [2.808, 6.398, -17.502], [-0.624, 4.732, -17.487], [0.455, 6.914, -16.872], [-5.618, 10.361, -16.852], [-3.057, 5.166, -16.829], [3.9, 8.578, -16.826], [-2.087, 12.09, -16.825], [-0.753, 9.475, -15.937], [-4.293, 7.712, -15.884], [-1.605, 2.523, -15.87], [-3.409, 14.582, -15.863], [1.681, 4.212, -15.728], [-1.28, 6.018, -14.688], [-7.182, 9.264, -14.639], [-3.824, 11.1, -14.645], [2.161, 7.576, -14.604], [-0.346, 12.868, -14.495], [-2.448, 8.59, -13.999], [-5.03, 13.609, -13.862], [1.023, 10.377, -13.822], [-6.002, 6.752, -13.726], [0.116, 2.832, -13.491], [0.486, 6.346, -12.63], [-6.031, 11.323, -12.166], [-4.405, 8.402, -12.023], [-0.413, 8.891, -12.018], [-2.585, 11.503, -11.842], [-2.279, 5.944, -11.665], [-1.704, 2.196, -11.62], [-2.989, 15.295, -11.29], [2.806, 6.346, -11.244], [-6.53, 8.958, -10.118], [2.122, 8.684, -10.051], [-2.32, 8.566, -10.014], [-6.356, 12.795, -9.946], [-2.159, 13.167, -9.893], [-2.072, 4.109, -9.841], [-0.012, 0.072, -8.415], [0.121, 4.283, -8.423], [-4.299, 4.29, -8.408], [-0.063, 8.635, -8.402], [-4.486, 8.623, -8.381], [-4.277, 12.912, -8.336], [0.013, 2.176, -6.859], [0.007, 6.456, -6.928], [-0.023, 10.784, -6.892], [-4.317, 6.451, -6.899], [-4.308, 10.759, -6.855], [-4.324, 15.146, -6.919], [-6.478, 6.478, -5.344], [-6.478, 10.797, -5.344], [2.16, 6.478, -5.344], [-2.16, 2.16, -5.344], [-2.16, 6.478, -5.344], [-2.16, 10.797, -5.344], [-6.478, 8.638, -3.818], [-6.478, 12.957, -3.818], [2.16, 8.638, -3.818], [-2.16, 4.319, -3.818], [-2.16, 8.638, -3.818], [-2.16, 12.957, -3.818], [0.0, 12.957, -2.29], [-4.319, 8.638, -2.29], [-4.319, 12.957, -2.29], [-4.319, 17.276, -2.29], [0.0, 4.319, -2.29], [0.0, 8.638, -2.29], [-4.319, 6.478, -0.764], [-4.319, 10.797, -0.764], [-4.319, 15.116, -0.764], [0.0, 2.16, -0.764], [0.0, 6.478, -0.764], [0.0, 10.797, -0.764], [-2.16, 2.16, 0.764], [-2.16, 6.478, 0.764], [-2.16, 10.797, 0.764], [-2.16, 15.116, 0.764], [-6.478, 10.797, 0.764], [2.16, 6.478, 0.764], [-2.16, 4.319, 2.29], [-2.16, 8.638, 2.29], [-2.16, 12.957, 2.29], [-6.478, 8.638, 2.29], [-6.478, 12.957, 2.29], [2.16, 8.638, 2.29], [-4.319, 17.276, 3.818], [0.0, 4.319, 3.818], [0.0, 8.638, 3.818], [0.0, 12.957, 3.818], [-4.319, 8.638, 3.818], [-4.319, 12.957, 3.818], [0.0, 2.16, 5.344], [0.0, 6.478, 5.344], [0.0, 10.797, 5.344], [-4.319, 6.478, 5.344], [-4.319, 10.797, 5.344], [-4.319, 15.116, 5.344], [-2.147, 15.122, 6.831], [-6.491, 10.822, 6.899], [2.179, 6.468, 6.838], [2.17, 10.896, 6.824], [-2.182, 6.478, 6.829], [-2.163, 10.831, 6.897], [-2.272, 13.04, 8.414], [-2.129, 8.606, 8.396], [-6.443, 8.594, 8.42], [-2.344, 4.369, 8.442], [2.094, 4.37, 8.467], [2.306, 8.651, 8.444], [0.051, 7.969, 9.738], [-0.013, 5.115, 9.896], [-4.279, 8.71, 9.906], [-4.428, 13.069, 10.033], [-4.129, 16.908, 10.102], [-2.26, 2.347, 10.366], [-0.752, 13.079, 10.564], [-3.855, 10.851, 11.35], [0.173, 1.863, 11.529], [-1.743, 4.625, 11.902], [0.459, 9.318, 12.003], [-4.111, 14.907, 12.168], [-4.81, 7.796, 12.349], [1.407, 4.622, 12.422], [-6.154, 10.596, 13.085], [-0.243, 6.831, 13.114], [3.183, 8.646, 13.198], [-2.831, 12.463, 13.242], [-3.782, 5.425, 13.344], [-0.574, 3.493, 14.294], [-6.653, 7.081, 14.375], [-3.176, 8.853, 14.392], [0.231, 10.505, 14.479], [-5.774, 13.984, 14.54], [-7.899, 9.544, 15.424], [-4.469, 11.354, 15.467], [1.53, 7.808, 15.495], [-1.9, 6.172, 15.5], [-1.038, 13.056, 15.512], [2.64, 10.012, 16.012], [-0.823, 8.321, 16.07], [-6.876, 11.747, 16.095], [-4.281, 6.65, 16.128], [-3.375, 13.533, 16.127], [-4.669, 16.038, 17.209], [-2.947, 3.943, 17.187], [-5.529, 9.14, 17.2], [0.484, 5.646, 17.218], [-2.084, 10.854, 17.201], [0.985, 9.046, 18.315], [-1.602, 14.23, 18.359], [0.107, 2.118, 18.312], [-2.469, 7.322, 18.341], [-5.069, 12.499, 18.326], [-0.281, 11.577, 19.448], [-7.193, 8.13, 19.447], [-1.152, 4.659, 19.445], [-3.744, 9.856, 19.453], [2.303, 6.398, 19.445], [-2.677, 12.04, 20.052], [3.369, 8.588, 20.038], [-3.538, 5.123, 20.045], [-6.133, 10.32, 20.042], [-0.08, 6.86, 20.035], [-3.953, 14.576, 21.158], [-2.202, 2.484, 21.164], [-4.818, 7.658, 21.174], [1.246, 4.218, 21.159], [-1.356, 9.394, 21.158], [1.708, 7.577, 22.284], [-0.881, 12.751, 22.299], [-7.771, 9.311, 22.286], [-1.743, 5.854, 22.277], [-4.339, 11.027, 22.297]]}, "structure_relaxed_in_r2scan": {"lattice_angstrom": [[4.319, 8.638, 0.0], [-8.638, 8.638, 0.0], [3.642, 0.252, 40.574]], "species": ["Si", "Si", "Si", "Si", "Si", "Si", "Si", "Si", "Si", "Si", "Er", "Er", "Er", "Er", "Er", "Er", "Er", "Er", "Er", "Er", "As", "As", "As", "As", "As", "As", "In", "Er", "Er", "In", "In", "In", "In", "In", "As", "As", "As", "As", "As", "As", "In", "In", "In", "In", "In", "In", "As", "As", "As", "As", "As", "As", "In", "In", "In", "In", "In", "In", "As", "As", "As", "As", "As", "As", "In", "In", "In", "In", "In", "In", "As", "As", "As", "As", "As", "As", "In", "In", "In", "In", "In", "In", "As", "As", "As", "As", "As", "As", "In", "In", "In", "In", "In", "In", "As", "As", "As", "As", "As", "As", "In", "In", "In", "In", "In", "In", "As", "As", "As", "As", "As", "As", "In", "In", "In", "In", "In", "Er", "In", "As", "As", "As", "As", "As", "As", "As", "Er", "Er", "Er", "Er", "Er", "Er", "Er", "Er", "Er", "Er", "Si", "Si", "Si", "Si", "Si", "Si", "Si", "Si", "Si", "Si", "Er", "Er", "Er", "Er", "Er", "Er", "Er", "Er", "Er", "Er", "Si", "Si", "Si", "Si", "Si", "Si", "Si", "Si", "Si", "Si", "Er", "Er", "Er", "Er", "Er", "Er", "Er", "Er", "Er", "Er"], "cartesian_positions_angstrom": [[-3.209, 9.882, -17.449], [-6.677, 8.13, -17.43], [0.267, 11.612, -17.429], [2.82, 6.369, -17.4], [-0.625, 4.687, -17.402], [0.43, 6.898, -16.794], [-5.62, 10.359, -16.785], [-3.062, 5.162, -16.748], [3.89, 8.582, -16.727], [-2.117, 12.088, -16.768], [-0.783, 9.447, -15.9], [-4.31, 7.704, -15.842], [-1.608, 2.513, -15.817], [-3.41, 14.569, -15.789], [1.691, 4.195, -15.711], [-1.279, 5.986, -14.659], [-7.206, 9.289, -14.627], [-3.817, 11.091, -14.643], [2.137, 7.535, -14.58], [-0.377, 12.848, -14.509], [-2.498, 8.589, -13.962], [-5.07, 13.595, -13.815], [0.988, 10.37, -13.841], [-5.997, 6.798, -13.687], [0.08, 2.899, -13.529], [0.402, 6.526, -12.572], [-5.986, 11.338, -12.251], [-4.428, 8.496, -11.993], [-0.525, 9.041, -12.041], [-2.555, 11.649, -11.962], [-2.305, 6.009, -11.67], [-1.739, 2.213, -11.655], [-2.994, 15.339, -11.263], [2.794, 6.365, -11.277], [-6.488, 8.961, -10.04], [2.162, 8.7, -10.038], [-2.31, 8.493, -9.998], [-6.381, 12.782, -9.993], [-2.159, 13.165, -9.892], [-2.086, 4.14, -9.869], [-0.003, 0.086, -8.406], [0.11, 4.297, -8.452], [-4.297, 4.276, -8.422], [-0.038, 8.63, -8.445], [-4.441, 8.602, -8.368], [-4.3, 12.904, -8.383], [0.013, 2.197, -6.844], [0.011, 6.466, -6.917], [-0.021, 10.77, -6.884], [-4.316, 6.434, -6.875], [-4.308, 10.764, -6.848], [-4.328, 15.136, -6.91], [-6.478, 6.478, -5.344], [-6.478, 10.797, -5.344], [2.16, 6.478, -5.344], [-2.16, 2.16, -5.344], [-2.16, 6.478, -5.344], [-2.16, 10.797, -5.344], [-6.478, 8.638, -3.818], [-6.478, 12.957, -3.818], [2.16, 8.638, -3.818], [-2.16, 4.319, -3.818], [-2.16, 8.638, -3.818], [-2.16, 12.957, -3.818], [0.0, 12.957, -2.29], [-4.319, 8.638, -2.29], [-4.319, 12.957, -2.29], [-4.319, 17.276, -2.29], [0.0, 4.319, -2.29], [0.0, 8.638, -2.29], [-4.319, 6.478, -0.764], [-4.319, 10.797, -0.764], [-4.319, 15.116, -0.764], [0.0, 2.16, -0.764], [0.0, 6.478, -0.764], [0.0, 10.797, -0.764], [-2.16, 2.16, 0.764], [-2.16, 6.478, 0.764], [-2.16, 10.797, 0.764], [-2.16, 15.116, 0.764], [-6.478, 10.797, 0.764], [2.16, 6.478, 0.764], [-2.16, 4.319, 2.29], [-2.16, 8.638, 2.29], [-2.16, 12.957, 2.29], [-6.478, 8.638, 2.29], [-6.478, 12.957, 2.29], [2.16, 8.638, 2.29], [-4.319, 17.276, 3.818], [0.0, 4.319, 3.818], [0.0, 8.638, 3.818], [0.0, 12.957, 3.818], [-4.319, 8.638, 3.818], [-4.319, 12.957, 3.818], [0.0, 2.16, 5.344], [0.0, 6.478, 5.344], [0.0, 10.797, 5.344], [-4.319, 6.478, 5.344], [-4.319, 10.797, 5.344], [-4.319, 15.116, 5.344], [-2.143, 15.09, 6.878], [-6.49, 10.819, 6.927], [2.184, 6.446, 6.876], [2.174, 10.874, 6.847], [-2.184, 6.445, 6.867], [-2.164, 10.822, 6.934], [-2.208, 13.011, 8.491], [-2.147, 8.593, 8.416], [-6.475, 8.591, 8.439], [-2.309, 4.321, 8.454], [2.151, 4.348, 8.512], [2.286, 8.65, 8.426], [0.062, 7.932, 9.755], [0.009, 5.081, 9.93], [-4.305, 8.687, 9.949], [-4.367, 13.043, 10.123], [-4.185, 16.903, 10.123], [-2.211, 2.339, 10.44], [-0.689, 13.056, 10.713], [-3.815, 10.782, 11.457], [0.192, 1.852, 11.545], [-1.768, 4.653, 11.928], [0.479, 9.32, 12.013], [-4.154, 14.941, 12.243], [-4.866, 7.723, 12.359], [1.388, 4.554, 12.451], [-6.192, 10.619, 13.148], [-0.224, 6.812, 13.175], [3.189, 8.668, 13.242], [-2.93, 12.532, 13.27], [-3.766, 5.454, 13.412], [-0.587, 3.509, 14.316], [-6.667, 7.106, 14.416], [-3.226, 8.858, 14.389], [0.209, 10.494, 14.458], [-5.802, 14.006, 14.555], [-7.922, 9.55, 15.397], [-4.502, 11.371, 15.454], [1.521, 7.81, 15.465], [-1.91, 6.176, 15.471], [-1.065, 13.043, 15.45], [2.604, 10.061, 15.981], [-0.848, 8.354, 16.03], [-6.906, 11.785, 16.065], [-4.305, 6.68, 16.095], [-3.424, 13.574, 16.106], [-4.692, 16.055, 17.14], [-2.97, 3.962, 17.1], [-5.553, 9.164, 17.131], [0.46, 5.663, 17.136], [-2.113, 10.866, 17.123], [0.974, 9.04, 18.213], [-1.614, 14.232, 18.26], [0.098, 2.114, 18.219], [-2.481, 7.328, 18.246], [-5.088, 12.497, 18.246], [-0.295, 11.577, 19.299], [-7.204, 8.115, 19.32], [-1.16, 4.648, 19.302], [-3.753, 9.839, 19.318], [2.29, 6.388, 19.318], [-2.705, 12.065, 19.916], [3.341, 8.616, 19.905], [-3.56, 5.151, 19.91], [-6.164, 10.34, 19.919], [-0.11, 6.888, 19.903], [-3.974, 14.59, 20.99], [-2.232, 2.501, 20.975], [-4.839, 7.67, 20.994], [1.214, 4.236, 20.985], [-1.378, 9.417, 20.973], [1.695, 7.578, 22.082], [-0.886, 12.757, 22.093], [-7.787, 9.307, 22.091], [-1.761, 5.856, 22.074], [-4.351, 11.025, 22.098]]}}], "notes_on_the_results": {"notes": ["in cells 1, 2 and 3 the two interfaces together are rich in the semiconductor's anions, as the search could choose among a face's endings and add atoms; a real contact with fewer to draw on could have another barrier", "at electron barriers under 0.11 eV the Fermi level is inside r²SCAN's own conduction band, whose electrons may hold the barrier up", "in all of its cells the two crystals have mixed, so the interface isn't abrupt: the barrier there is that of the mixed layer found, and not of the contact's own crystal and face, and the interface energy includes the heat of that reaction, as far as this thin cell and short search let it go", "the search could add or remove atoms at the chemical potentials given, as if from a reservoir, and the interface energy includes what that gained; had the two crystals been their only source, with pure elements left over, the same cells would give 0.72 J/m², or less if those elements reacted in turn"]}, "run_times": ["structure search with the learned potential PET-MAD, 5 runs (126 to 178 atoms): 620 to 1,980 s each on 16 vCPUs (AMD EPYC).", "r²SCAN relaxation in our DFT code, 3 runs (174 to 178 atoms): 224 to 428 s each on 60 vCPUs (Intel Xeon).", "r²SCAN single point in our DFT code (174 atoms): 333 s on 60 vCPUs (AMD EPYC).", "r²SCAN single point in our DFT code, 2 runs (176 to 178 atoms): 183 to 226 s each on 60 vCPUs (Intel Xeon)."]}